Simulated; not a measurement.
{"formula": "Ac6CdGe2S14", "space_group": "P3", "property": "electric field gradients and quadrupole couplings", "method": {"name": "r²SCAN+rVV10", "program": "dft", "known_error": "In our tests on 74 crystals, 83 quadrupole couplings of various elements lay typically 10% from the measured ones, and within 25% four times in five, though small ones can be far off."}, "notes": ["The gradients are for atoms at rest. Vzz is the tensor's principal value of largest size. A coupling is the size of eQVzz/h, for the isotope's tabulated quadrupole moment Q (Stone, IAEA, INDC(NDS)-0833, 2021). A site's number counts its element's sites in the structure's order.", "We haven't compared a gradient at Ac1 and Ac2 with measurement, so the known error doesn't cover it.", "The values leave out spin–orbit coupling.", "The remaining notes are on the crystal's structure and ground state.", "The gap in r²SCAN+rVV10 is typically 20 to 30% too narrow, by our tests."], "caution": "Some of these results are doubtful; see the notes after them.", "values": {"sites": {"Cd": {"Vzz_1e21_V_per_m2": 1.19, "asymmetry": 0.0}, "Ac1": {"Vzz_1e21_V_per_m2": 17.9, "asymmetry": 0.92}, "Ac2": {"Vzz_1e21_V_per_m2": 16.8, "asymmetry": 0.81}, "Ge1": {"Vzz_1e21_V_per_m2": -2.73, "asymmetry": 0.0, "isotope": "73Ge", "quadrupole_coupling_size_MHz": 13.0, "highest_NQR_line_MHz": 2.16}, "Ge2": {"Vzz_1e21_V_per_m2": -1.82, "asymmetry": 0.0, "isotope": "73Ge", "quadrupole_coupling_size_MHz": 8.62, "highest_NQR_line_MHz": 1.44}, "S1": {"Vzz_1e21_V_per_m2": 13.9, "asymmetry": 0.0, "Vzz_axis": "along c (towards a neighbouring Ge)", "isotope": "33S", "quadrupole_coupling_size_MHz": 23.3, "highest_NQR_line_MHz": 11.7}, "S2": {"Vzz_1e21_V_per_m2": 13.4, "asymmetry": 0.0, "Vzz_axis": "along c (towards a neighbouring Ge)", "isotope": "33S", "quadrupole_coupling_size_MHz": 22.5, "highest_NQR_line_MHz": 11.2}, "S3": {"Vzz_1e21_V_per_m2": 4.0, "asymmetry": 0.33, "Vzz_axis": "towards a neighbouring Cd", "isotope": "33S", "quadrupole_coupling_size_MHz": 6.71, "highest_NQR_line_MHz": 3.42}, "S4": {"Vzz_1e21_V_per_m2": 14.2, "asymmetry": 0.05, "Vzz_axis": "towards a neighbouring Ge", "isotope": "33S", "quadrupole_coupling_size_MHz": 23.9, "highest_NQR_line_MHz": 11.9}, "S5": {"Vzz_1e21_V_per_m2": 3.99, "asymmetry": 0.42, "Vzz_axis": "towards a neighbouring Cd", "isotope": "33S", "quadrupole_coupling_size_MHz": 6.7, "highest_NQR_line_MHz": 3.45}, "S6": {"Vzz_1e21_V_per_m2": 14.3, "asymmetry": 0.01, "Vzz_axis": "towards a neighbouring Ge", "isotope": "33S", "quadrupole_coupling_size_MHz": 24.0, "highest_NQR_line_MHz": 12.0}}}, "structure": {"cell": {"a": 10.712, "c": 5.915}, "sites": [["Cd", "1a", 0, 0, 0.0029], ["Ac", "3d", 0.1216, 0.3574, 0.2514], ["Ac", "3d", 0.3579, 0.2348, 0.7429], ["Ge", "1b", "1/3", "2/3", 0.6703], ["Ge", "1c", "2/3", "1/3", 0.1602], ["S", "1b", "1/3", "2/3", 0.039], ["S", "1c", "2/3", "1/3", 0.53], ["S", "3d", 0.0853, 0.2494, 0.7656], ["S", "3d", 0.1148, 0.5914, 0.5257], ["S", "3d", 0.2488, 0.1658, 0.2472], ["S", "3d", 0.5238, 0.1141, 0.0188]], "relaxed_in": "r²SCAN+rVV10", "starting_structure": "a guess, made by putting other elements into another crystal's structure, and relaxing or resizing it with learned potentials"}, "ground_state": {"method": "r²SCAN+rVV10", "program": "dft", "energy_above_hull_meV_per_atom": 0, "magnetic_order": "none"}, "notes_on_the_results": {"notes": ["By Löwdin's projections, S1's p orbital along the axis of Vzz holds 1.29 electrons, and the two across it 1.67 each on average; S4's p orbital along the axis of Vzz holds 1.30 electrons, and the two across it 1.65 each on average; S6's p orbital along the axis of Vzz holds 1.30 electrons, and the two across it 1.65 each on average. These counts move charge from anions to cations, so they compare only between sites with like neighbours, and to about 0.03 electron. In our tests such counts followed large changes of a gradient, but not always those of about 10%.", "Where the asymmetry is near 1, Vzz's sign and axis say little."]}, "run_times": {"this_property": ["r²SCAN+rVV10 single point with electric field gradients (23 atoms, 60 k-points): 48 s on 16 vCPUs (Intel Xeon).", "r²SCAN+rVV10 single point (23 atoms, 60 k-points): 46 s on 16 vCPUs (Intel Xeon).", "Together these used 25 vCPU-minutes."]}}